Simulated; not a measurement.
{"formula": "Zn3BeO4", "space_group": "Pmn2_1", "property": "spontaneous polarisation and its reversal", "method": {"name": "r²SCAN, by the Berry phase along a path from a relaxed non-polar structure, at 0 K", "program": "The DFT code, with our own scripts for that structure, the path, the branch and the barrier", "known_error": "In our tests on 22 ferroelectric phases, the polarisation at 0 K was typically 28% from the one measured at finite temperature and usually too high, by half or more in all five with barriers under 5 meV per atom. At worst it was 6.6 times the measured one in SrBi₂Ta₂O₉ and 3.5 times in Sn₂P₂S₆, or 1.9 and 2.3 times other published values, which we took up only after seeing those misses. No measurement tests the barrier or the field."}, "notes": ["The polarisation is the change from the reference, a non-polar structure halfway to the reversed crystal, on the one branch that the Berry phase follows over 7 points of a path from there to the crystal, which are interpolated and not relaxed. It is the charge that this route carries, and one that moves other atoms, or turns whole molecules, can give another size or the opposite sign.", "The reference was relaxed with its symmetry held, and is given with its own axes, origin and order of sites.", "The shifts of the crystal's sites run from the reference to the crystal, and are measured from the mean of the O atoms.", "The reference is the top of the path. Another route could be easier.", "The ideal field comes from the path's steepest slope of the energy against the polarisation, with the whole crystal turning over at once. Real crystals switch at far lower fields, by moving the walls between domains, if they don't break down first.", "Of six far references that were found, DFT was given only the two that a learned potential, PET-OMat, chose after relaxing each itself. No value here is the potential's.", "The remaining notes are on the crystal's structure and ground state.", "The gap of an oxide of Zn, Cd, In or tetravalent Sn in r²SCAN is often half the real one."], "caution": "Some of these results are doubtful; see the notes after them.", "values": {"spontaneous_polarisation_μC_per_cm2": 94.7, "switching_barrier_upper_bound_meV_per_atom": 136, "polar_well_depth_upper_bound_meV_per_atom": 136, "ideal_switching_field_upper_bound_MV_per_cm": 35.0, "its_components_along_the_axes_μC_per_cm2": {"c": -94.7}, "quanta_between_branches_μC_per_cm2": {"c": 48.6}, "shifts_along_the_polarisation_Å": {"Zn1": 0.61, "Zn2": 0.62, "Be": 0.62, "O1": 0.07, "O2": -0.24, "O3": 0.08}, "reference_band_gap_eV": 2.23, "reference_energy_above_the_crystal_meV_per_atom": 136, "reference_structure": {"space_group": "Pmmn", "origin_choice": 2, "cell": {"a": 4.71, "b": 6.398, "c": 5.531}, "sites": [["Zn", "2a", 0.25, 0.25, 0.1613], ["Zn", "4e", 0.25, 0.5091, 0.6666], ["Be", "2b", 0.25, 0.75, 0.1709], ["O", "2a", 0.25, 0.25, 0.8218], ["O", "2b", 0.25, 0.75, 0.8794], ["O", "4e", 0.25, 0.5286, 0.316]]}}, "structure": {"cell": {"a": 6.163, "b": 5.35, "c": 5.011}, "sites": [["Zn", "2a", 0, 0.1536, 0], ["Zn", "4b", 0.2476, 0.3283, 0.4979], ["Be", "2a", 0, 0.8273, 0.4966], ["O", "2a", 0, 0.1199, 0.6066], ["O", "2a", 0, 0.8229, 0.1689], ["O", "4b", 0.2231, 0.6817, 0.6047]], "relaxed_in": "r²SCAN", "starting_structure": "a calculated one from the Alexandria database"}, "ground_state": {"method": "r²SCAN", "program": "dft", "energy_above_hull_meV_per_atom": 23, "magnetic_order": "none"}, "notes_on_the_results": {"notes": ["The path has a gap at every point that was calculated.", "The search went on to far references, which take a large shear, or a shift of over 1.2 Å for some atom or 0.56 Å as a root mean square. Their paths' values are printed only for comparison, since a real crystal may well not switch by so long a route.", "A far one, in space group P-1, lies 258 meV per atom above the crystal. Its unrelaxed path's barrier is 398 meV per atom, and it carries 99.7 μC/cm².", "A far one, in space group Pmna, lies 410 meV per atom above the crystal. Its unrelaxed path's barrier is 410 meV per atom, and it carries 2.5 μC/cm².", "The remaining notes are on the crystal's structure and ground state.", "Learned potentials relaxed some other structures of this formula and put them higher, and DFT didn't calculate them, so one may still be lower."]}, "run_times": {"this_property": ["r²SCAN relaxation, 3 runs (16 atoms): from 6 s (48 k-points, 2 steps) to 14 s (72 k-points, 10 steps) on 4 vCPUs (AMD EPYC), summing to 34 s.", "r²SCAN relaxation, 3 runs (16 atoms): from 5 s (240 k-points, 2 steps) to 13 s (60 k-points, 14 steps) on 16 vCPUs (AMD EPYC), summing to 24 s.", "r²SCAN single point with band energies, 3 runs (16 atoms): from 7 s (72 k-points, bands at 93 k-points) to 9 s (72 k-points, bands at 197 k-points) on 16 vCPUs (AMD EPYC), summing to 24 s.", "r²SCAN single point with band energies, 4 runs (16 atoms): from 5 s (48 k-points, bands at 7 k-points) to 14 s (72 k-points, bands at 37 k-points) on 4 vCPUs (AMD EPYC), summing to 35 s.", "r²SCAN single point with Berry-phase polarisation, 18 runs (16 atoms): from 39 s (294 k-points) to 67 s (252 k-points) on 4 vCPUs, summing to 16 min.", "r²SCAN single point with Berry-phase polarisation, 10 runs (16 atoms, 294 k-points): 34 to 49 s each on 16 vCPUs (AMD EPYC), summing to 7.4 min.", "The learned potential PET-OMat, screening of polarisation-switching paths (16 atoms, 6 paths): 31 s on 4 vCPUs (AMD EPYC).", "r²SCAN single point (16 atoms, 240 k-points): 10 s on 4 vCPUs (AMD EPYC).", "r²SCAN single point (16 atoms, 280 k-points): 9 s on 16 vCPUs (AMD EPYC).", "Together these used 3.4 vCPU-hours."]}}